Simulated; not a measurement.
{"formula": "C16H40Br6Mg4O5", "space_group": "I-4", "property": "refractive index and optical absorption", "method": {"name": "r²SCAN+rVV10 by independent particles, moved to HSE06's gap, without excitons, local fields, phonons or spin–orbit coupling", "program": "dft", "known_error": "In our tests on three crystals of molecules or rare-gas atoms the refractive index was 6 to 9% too high, partly because their relaxed cells are denser than the measured ones."}, "notes": ["The onsets rest on HSE06's gap, which is too narrow in such crystals, and leave out excitons, which lower a real edge and so take back much of that error, or reverse it. In our two tests, that gap lay 0.3 and 0.4 eV above the measured edge of absorption.", "The remaining notes are on the crystal's structure and ground state.", "In a crystal of molecules, the gap in r²SCAN+rVV10 was typically 35 to 45% narrower than by G₀W₀ in our tests."], "structure": {"cell": {"a": 10.158, "c": 15.146}, "sites": [["Mg", "8g", 0.094, 0.1272, 0.9264], ["H", "8g", 0.0331, 0.1937, 0.5676], ["H", "8g", 0.0728, 0.611, 0.6358], ["H", "8g", 0.0693, 0.744, 0.7117], ["H", "8g", 0.0894, 0.6904, 0.1895], ["H", "8g", 0.0983, 0.1101, 0.414], ["H", "8g", 0.1139, 0.7659, 0.5118], ["H", "8g", 0.1069, 0.2586, 0.3038], ["H", "8g", 0.1426, 0.8205, 0.323], ["H", "8g", 0.1566, 0.6503, 0.3474], ["H", "8g", 0.2005, 0.7552, 0.8311], ["C", "8g", 0.0737, 0.8021, 0.5742], ["C", "8g", 0.1091, 0.71, 0.6487], ["C", "8g", 0.1913, 0.6993, 0.2117], ["C", "8g", 0.1983, 0.7312, 0.3088], ["O", "2a", 0, 0, 0], ["O", "8g", 0.1973, 0.2492, 0.8418], ["Br", "4e", 0, 0, 0.2102], ["Br", "8g", 0.0484, 0.6884, 0.9961]], "relaxed_in": "r²SCAN+rVV10", "starting_structure": "a measured one from the Crystallography Open Database"}, "values": {"refractive_index_at_long_wavelengths": 1.59, "electronic_permittivity": 2.52, "refractive_index_at_589_nm": 1.6, "refractive_index_at_589_nm_by_polarisation": {"across c": 1.6, "along c": 1.61}, "birefringence_at_long_wavelengths": 0.001, "birefringence_at_589_nm": 0.002, "abbe_number": 52, "onset_of_direct_absorption_at_1_per_μm_eV": 6.52, "onset_above_band_gap_eV": 0.04, "onset_of_direct_absorption_at_10_per_μm_eV": 7.24, "direct_absorption_at_589_nm_per_μm": 0, "efficiency_of_an_ideal_solar_cell_0.5_μm_thick_by_direct_absorption_percent": 0.0}, "ground_state": {"method": "r²SCAN+rVV10", "program": "dft", "energy_above_hull_meV_per_atom": 104, "magnetic_order": "none"}, "notes_on_the_results": {"notes": ["Every transition is moved up by 0.82 eV, which makes the least direct gap 6.48 eV, as in HSE06. That is also its band gap.", "The transition across r²SCAN+rVV10's least direct gap, at Γ, is allowed: its Kane energy 2|p|²/m is 1.26 eV, as a mean over polarisations (1.9 across c and 0.00 along c). That is summed over the 2 transitions within about 0.03 eV of the lowest.", "Some polarisation reaches 1 per μm at 6.50 eV, and at 6.70 eV all of them do, a spread of 0.20 eV. By axis, it is first reached at 6.50 eV across c and 6.70 eV along c.", "Up to 13 eV, the mean ε₂, smoothed by 0.1 eV, has peaks of 2.6 at 8.9 eV, 2.6 at 9.6 eV and 3.5 at 11.6 eV.", "The remaining notes are on the crystal's structure and ground state.", "Its volume ends 7% smaller than in the measured structure from which it began. The calculation leaves out thermal and zero-point expansion."]}, "run_times": {"this_property": ["HSE06 single point with band energies (71 atoms, 2×2×2 k-mesh, bands at 1 k-point): 27 s on 16 vCPUs (Intel Xeon).", "r²SCAN+rVV10 single point with independent-particle optics (71 atoms, 3×3×3 k-mesh, 301 bands, k·p interpolation between the k-points): 51 s on 16 vCPUs (Intel Xeon).", "r²SCAN+rVV10 single point with independent-particle optics (71 atoms, 3×3×3 k-mesh, 1 k-point for the optics, 129 empty bands): 27 s on 16 vCPUs (AMD EPYC).", "Together these used 28 vCPU-minutes."]}}